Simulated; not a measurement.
{"formula": "Cu2ZnSi0.5Sn0.5S4", "space_group": "Pmn2_1", "property": "random alloy", "of": {"alloy": "Cu2ZnSi1-xSnxS4", "x": 0.5}, "method": {"name": "r²SCAN on a special quasirandom cell of 128 atoms, at 0 K and without the entropy of mixing; the gap is HSE06's without spin–orbit coupling, self-consistent on one k-point, plus what a dense mesh adds in the end members, and with degenerate band edges averaged", "program": "The DFT code, and icet 4.0 for the arrangement", "known_error": "In our tests on 80 compounds of Cu or Ag, HSE06 missed the measured gap by 0.35 eV on average, and was usually too narrow; in 15 alloys, mostly of tetrahedral semiconductors, its bowing was 0.2 eV off on average."}, "notes": ["In our tests two codes' mixing energies differed by up to 1.3 meV per atom, which here would be 0.04 eV in the interaction parameter.", "The distances are means over each shared site's 4 nearest atoms.", "The formation energy is relative to fcc Cu, hcp Zn, diamond Si, grey Sn and orthorhombic S₈."], "values": {"band_gap_eV": 1.76, "band_gap_with_spin_orbit_eV": 1.76, "gap_type": "direct", "valence_top_at": "Γ", "conduction_bottom_at": "Γ", "bowing_at_this_x_eV": 0.74, "end_members_gaps_in_this_structure_eV": {"Cu2ZnSiS4": 2.67, "Cu2ZnSnS4": 1.22}, "mixing_energy_meV_per_atom": 8.7, "interaction_parameter_eV_per_shared_site": 0.277, "formation_energy_eV_per_atom": -0.613, "density_g_per_cm3": 4.34, "volume_Å3_per_atom": 18.87, "volume_above_vegards_law_percent": 0.1, "mean_nearest_neighbour_distances_Å": {"Si–S": 2.16, "Sn–S": 2.42}}, "measured": ["Measured on undoped Cu2ZnSn0.5Si0.5S4 (alloy, I-4): band gap 1.7 eV (optical gap)."], "structure": {"cell": {"a": 7.461, "b": 6.513, "c": 6.212}, "sites": [["Cu", "4b", 0.2494, 0.1698, 0], ["Zn", "2a", 0, 0.3414, 0.4926], [{"Si": 0.5, "Sn": 0.5}, "2a", 0, 0.6664, 0.9924], ["S", "2a", 0, 0.3361, 0.8698], ["S", "2a", 0, 0.6758, 0.3611], ["S", "4b", 0.2469, 0.8388, 0.8668]], "relaxed_in": "r²SCAN", "starting_structure": "one between the relaxed Cu2ZnSiS4 and Cu2ZnSnS4, both begun in the structure of Cu2ZnSiS4, which is a measured one from the Crystallography Open Database"}, "ground_state": {"method": "r²SCAN", "program": "dft", "energy_above_hull_meV_per_atom": 15}, "notes_on_the_results": {"notes": ["Among measured and predicted phases the hull is of Cu2ZnSiS4 (Pc), Cu3SnS4 (I-42m), ZnS (F-43m) and SnS (Pnma), and lies 6 meV per atom below the end members in this structure, from which the mixing energy is taken.", "The structure is the supercell's average, in Cu2ZnSiS4's symmetry, and the atoms lie up to 0.16 Å from its sites. A learned potential took the relaxation's first steps, and DFT finished it."]}, "run_times": {"this_property": ["r²SCAN single point, 2 runs (16 atoms): 17 s (150 k-points) and 30 s (36 k-points, spin-polarised) on 4 vCPUs (AMD EPYC).", "r²SCAN relaxation (16 atoms, 36 k-points, 4 steps): 11 s on 4 vCPUs (AMD EPYC).", "r²SCAN single point with band energies (16 atoms, 36 k-points, bands at 72 k-points): 8 s on 16 vCPUs (AMD EPYC).", "r²SCAN single point with band energies (16 atoms, 36 k-points, bands at 4 k-points): 16 s on 4 vCPUs (AMD EPYC).", "The learned potential PET-MAD, first guess at the structure, which DFT may not use (16 atoms): 13 s on 4 vCPUs (AMD EPYC).", "r²SCAN single point, 9 runs (16 atoms): from 14 s (36 k-points, light settings) to 32 s (64 k-points) on 4 vCPUs (AMD EPYC), summing to 3.6 min.", "r²SCAN relaxation, 2 runs: 22 s (16 atoms, 72 k-points, 5 steps) and 2.2 min (128 atoms, 2×2×2 k-mesh, 4 steps) on 16 vCPUs.", "r²SCAN relaxation, 2 runs (16 atoms): 17 s (36 k-points, 2 steps) and 19 s (24 k-points, 5 steps) on 4 vCPUs (AMD EPYC).", "r²SCAN single point with band energies, 2 runs: 24 s (16 atoms, 72 k-points, bands at 95 k-points) and 30 s (128 atoms, 1 k-point, bands at 1 k-point) on 16 vCPUs.", "r²SCAN single point with band energies, 3 runs (16 atoms): from 11 s (8 k-points, bands at 2 k-points) to 19 s (72 k-points, bands at 4 k-points) on 4 vCPUs (AMD EPYC), summing to 42 s.", "The learned potential PET-MAD, relaxations of the shaken end members, with the choice of their supercell (128 atoms): 70 s on 4 vCPUs (AMD EPYC).", "HSE06 single point with band energies, 4 runs (16 atoms, bands at 2 k-points): from 28 s (8 k-points) to 39 s (54 k-points) on 16 vCPUs (AMD EPYC), summing to 2.2 min.", "icet and the learned potential PET-MAD, search for a special quasirandom structure, and its relaxation to start DFT from (128 atoms): 50 s on 4 vCPUs (AMD EPYC).", "r²SCAN+SOC single point with band energies, 2 runs (16 atoms, 8 k-points, bands at 2 k-points): 30 to 37 s each on 4 vCPUs (AMD EPYC).", "HSE06 single point with unfolded bands (128 atoms, 1 k-point, bands at 1 k-point): 21 min on 32 vCPUs (AMD EPYC).", "Together these used 13 vCPU-hours.", "Its runs, timed or not, include those on its pure end members."]}}